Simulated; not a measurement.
{"formula": "Zr4MoCu3", "space_group": "P4/mmm", "property": "relaxed structure and formation energy", "method": {"name": "r²SCAN", "program": "dft", "known_error": "On alloys and other crystals with few anions or none in our tests, it missed measured formation enthalpies by 0.05 eV per atom and volumes by 1.5% on average. Its competing phases and elements may have used any of our builds. Put on one zero, their energies agreed within 0.13 meV per atom in nine of ten, but about one magnetic run in fifty ended in another state."}, "notes": ["A learned potential took the relaxation's first steps, and DFT finished it. No distortion of lower symmetry was looked for, except any that an order of spins or orbitals brings, so the crystal may be unstable against one.", "The hull is built from a list of measured and predicted phases of these elements, in the same method. Most of those were relaxed by a learned potential and then loosely by DFT, which in a few left the potential's cell as it was.", "In our tests the cohesive energies of 22 transition metals missed by 0.4 eV per atom on average, and a compound carries its elements' errors in proportion.", "The states at the Fermi level are averaged over about 0.1 eV.", "A label such as Zr1 counts that element's sites, in the structure's order.", "The formation energy is relative to ω-Zr (lower in r²SCAN than its usual form), bcc Mo and fcc Cu.", "Our list of phases has no other structure of this formula, so none was compared.", "r²SCAN can give a metal moments that are too large, or that the real one lacks, and can choose the wrong order."], "values": {"formation_energy_eV_per_atom": -0.096, "energy_above_hull_meV_per_atom": 55, "cohesive_energy_eV_per_atom": 5.11, "band_gap_eV": 0.0, "states_at_fermi_level_per_eV_per_atom": 0.67, "unenhanced_sommerfeld_coefficient_mJ_per_K2_per_mol_of_atoms": 1.59, "density_g_per_cm3": 7.63, "volume_Å3_per_atom": 17.72, "magnetic_order": "antiferromagnetic", "kind_of_order_is_decided_in_this_method": true, "net_moment_μB_per_formula_unit": 0.0, "dimensions_of_bonding": 3, "is_polar": false, "nearest_neighbours_Å": {"Zr–Cu": 2.84, "Zr–Mo": 2.84}, "neighbours": {"Zr1": "4 Mo at 2.84 Å, 4 Cu at 2.84 Å and 6 Zr (1 at 3.21, 1 at 3.25 and 4 at 3.31 Å)", "Zr2": "8 Cu (4 at 2.84 and 4 at 2.86 Å) and 6 Zr (1 at 3.21, 1 at 3.25 and 4 at 3.31 Å)", "Mo": "8 Zr at 2.84 Å, 2 Cu at 3.22 Å and 4 Mo at 3.31 Å", "Cu1": "8 Zr at 2.84 Å and 6 Cu (2 at 3.24 and 4 at 3.31 Å)", "Cu2": "8 Zr (4 at 2.84 and 4 at 2.86 Å), 1 Mo at 3.22 Å and 5 Cu (1 at 3.24 and 4 at 3.31 Å)"}, "lowest_mixture_of_other_formulas": [{"formula": "Zr7Cu10", "space_group": "Cmce", "share_of_atoms": 0.409, "formation_energy_eV_per_atom": -0.183, "structure_is_from": "the Materials Project"}, {"formula": "Zr2Cu", "space_group": "I4/mmm", "share_of_atoms": 0.404, "formation_energy_eV_per_atom": -0.128, "structure_is_from": "the Materials Project"}, {"formula": "ZrMo2", "space_group": "Fd-3m", "share_of_atoms": 0.188, "formation_energy_eV_per_atom": -0.13, "structure_is_from": "the Materials Project"}], "energy_above_that_mixture_meV_per_atom": 55}, "structure": {"cell": {"a": 3.312, "c": 12.925}, "sites": [["Zr", "2g", 0, 0, 0.1243], ["Zr", "2g", 0, 0, 0.3758], ["Mo", "1c", 0.5, 0.5, 0], ["Cu", "1d", 0.5, 0.5, 0.5], ["Cu", "2h", 0.5, 0.5, 0.2491]], "relaxed_in": "r²SCAN", "before_relaxation": {"source": "a calculated one from the Alexandria database", "space_group": "P4/mmm", "cell": {"a": 3.323, "c": 13.053}, "sites": [["Zr", "2g", 0, 0, 0.1236], ["Zr", "2g", 0, 0, 0.3758], ["Mo", "1c", 0.5, 0.5, 0], ["Cu", "1d", 0.5, 0.5, 0.5], ["Cu", "2h", 0.5, 0.5, 0.2501]]}}, "run_times": {"relaxation_and_ground_state": ["The learned potential PET-MAD, first guess at the structure, which DFT may not use (8 atoms): 18 s on 4 vCPUs (Intel Xeon).", "r²SCAN single point, 9 runs: from 8 s (8 atoms, 288 k-points, light settings) to 43 s (16 atoms, 144 k-points, spin-polarised, light settings) on 4 vCPUs (AMD EPYC), summing to 3.5 min.", "r²SCAN single point, 5 runs (spin-polarised): from 21 s (16 atoms, 144 k-points, light settings) to 35 s (32 atoms, 108 k-points, light settings) on 16 vCPUs, summing to 2.2 min.", "r²SCAN relaxation, 3 runs (spin-polarised): from 13 s (8 atoms, 256 k-points, 6 steps) to 55 s (16 atoms, 338 k-points, 4 steps) on 16 vCPUs, summing to 89 s.", "r²SCAN single point, 3 runs (16 atoms, 144 k-points, spin-polarised, light settings): 41 to 63 s each on 4 vCPUs (AMD EPYC), summing to 2.4 min.", "r²SCAN single point (16 atoms, 144 k-points, spin-polarised, light settings): 1.8 min on 16 vCPUs (AMD EPYC).", "r²SCAN single point with band energies (16 atoms, 338 k-points, bands at 100 k-points, spin-polarised): 44 s on 16 vCPUs (AMD EPYC).", "Together these used 2.1 vCPU-hours."]}}